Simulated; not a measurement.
{"formula": "Sc3Se", "space_group": "Cmcm", "property": "Bader charges", "method": {"name": "r²SCAN, with Bader's analysis of the density", "program": "our DFT code", "known_error": "In our tests on over 100 crystals, our DFT code's and VASP's mean charges of an element differed by 0.01 e in the median, and by about 0.3 e at most, in perchlorates, where our DFT code's match a calculation with all the electrons."}, "notes": ["Sites are numbered by element in the order of the structure's list, and are given only where an element's atoms differ by 0.05 e or more.", "A Bader charge is not an oxidation state: in a salt it's usually smaller, and in an alloy it also counts how the atoms share the space.", "Our own script averages the atoms' charges, and gives any maximum of the density on a bond between two like atoms of a non-metal or metalloid to those atoms.", "Electrons between the atoms, as in an electride, count as an atom's unless the density has a maximum there.", "The remaining notes are on the crystal's structure and ground state.", "r²SCAN can give a metal moments that are too large, or that the real one lacks, and can choose the wrong order."], "caution": "The crystal's structure or ground state is in some doubt; see the notes after the results.", "values": {"mean_charges_e": {"Sc": 0.61, "Se": -1.82}, "charges_of_unlike_sites_e": {"Sc1": 0.82, "Sc2": 0.5}, "mean_basin_volumes_Å3": {"Sc": 19.1, "Se": 27.9}}, "structure": {"cell": {"a": 3.63, "b": 10.995, "c": 8.538}, "sites": [["Sc", "4c", 0, 0.0649, 0.25], ["Sc", "8f", 0, 0.362, 0.0441], ["Se", "4c", 0, 0.7623, 0.25]], "relaxed_in": "r²SCAN", "starting_structure": "a calculated one from the Alexandria database"}, "ground_state": {"method": "r²SCAN", "program": "our DFT code", "energy_above_hull_meV_per_atom": 25, "magnetic_order": "antiferromagnetic", "kind_of_order_is_decided_in_this_method": false}, "notes_on_the_results": {"notes": ["The remaining notes are on the crystal's structure and ground state.", "The magnetic order is undecided, since the lowest states are too close to rank with confidence."]}, "run_times": {"this_property": ["Our DFT code, r²SCAN single point with Bader charges (8 atoms, 576 k-points, spin-polarised): 74 s on 16 vCPUs (AMD EPYC)."]}}